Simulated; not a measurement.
{"material": "amorphous SiO₂/largely crystalline HfO₂ with an oxide layer of 75% W and 25% Nb", "family": "dipole layers between amorphous silica and largely crystalline hafnia", "design": {"dopant": "W", "codopant": "Nb", "share": 25}, "added_cations_1e14_per_cm2": {"Nb": 1.81, "W": 5.44}, "method": "Learned potentials made this structure. NEP89 quenched the two films, and PET-MAD relaxed them, and then, with every mass set to 25 u, melted the middle of the stack at 5000 K, held it at 3200 K for 4.5 ps, cooled it to 1400 K in 9 ps and then to 100 K, and relaxed it. r²SCAN at 500 eV (PAW, Γ point, dipole correction) then relaxed it for up to 12 steps, towards 0.12 eV/Å. Atoms tagged 0 stayed where the potentials put them, and those tagged 2 moved as one body. The undoped stacks' and crystalline oxides' values were calculated beforehand in the DFT code, with the same PAW files. A threshold shift is the vacuum step of a blank, which is the same stack with a layer of HfO₂, less this stack's.", "check_against_measurements": "This method missed its check: for six elements, differences between mean shifts were 0.32 V off, where 0.25 was allowed and predicting no change gives 0.44. That supports a large change's direction, and not its size. The other quantities are unchecked. No measured shift was compared for Nb. No measured shift was compared for W.", "limits": "There is no silicon channel, gate metal or fixed charge, and the layer was put at the interface by hand. The potentials have no explicit long-range electrostatics. PET-MAD's energies favour large dipoles more than r²SCAN's do, so it probably exaggerates differences between layers. The slab's free faces can set its gap. The melt's height is fixed by an assumed volume for each oxide, which the added thickness mostly repeats.", "note": "This is one small glass. Its step scatters from glass to glass by 0.6 to 1.2 V, depending on the layer, so only the mean of many is a prediction. A state's shares are as the DFT code divides it among the atoms, and another division would give other shares.", "zero_of_the_shifts": "The blank only adds HfO₂ to HfO₂, which should shift nothing, yet its vacuum step lies 0.26 ± 0.05 V from that of the stack with no layer, for an unknown cause. So the zero of these shifts is unsure by about that much, and those from the blank were mostly more negative than the measured ones. This layer's mean shift is negative from the blank and positive from the stack with no layer, so the calculation doesn't show which way it moves a threshold.", "threshold_shift_of_all_cells_V": {"mean": -0.154, "standard_error": 0.077, "cells": 127, "mean_from_the_stack_with_no_layer": 0.11}, "r2SCAN": {"vacuum_step_hafnia_less_silica_eV": -0.747, "slab_gap_eV": 2.381, "highest_filled_state_shares": {"O": 0.96, "Si": 0.0, "Hf": 0.04, "W": 0.0, "Nb": 0.0}, "lowest_empty_state_shares": {"O": 0.4, "Si": 0.01, "Hf": 0.01, "W": 0.53, "Nb": 0.05}, "threshold_shift_V": -0.778, "largest_force_left_eV_per_angstrom": 0.078, "dopants": {"Nb": {"effective_coordination_number": 4.02, "oxygen_bond_angstrom": 1.893, "share_of_its_oxygens_on_Si": 0.11, "share_of_its_oxygens_on_Hf": 0.44}, "W": {"effective_coordination_number": 4.27, "oxygen_bond_angstrom": 1.812, "share_of_its_oxygens_on_Si": 0.38, "share_of_its_oxygens_on_Hf": 0.38}}, "Si_O_Si_bridges": 40, "oxygens_on_one_Si": 16, "O_O_bonds": 0}, "structure_from_the_learned_potentials": {"cell_angstrom": [10.5, 10.5, 30.0], "elements": "O Si Si O O O Si O O O O Si O Si Si O Si Si O O O Si Si O O O O O O O O O Si O O O Si Si O O O Si O O O O Si O Si O Si O O O O Si O O Si Si O O Si Si O O Si O Si O O O Hf O O Hf O O Hf O O O Hf Hf Hf O O Hf O O Hf O O Hf O O O Hf O O O O O O Hf Hf O O O O O O O O O O O Hf Hf O O O O O O Hf Hf O O Hf O O Hf Hf Hf O O O O Hf O Hf Hf Hf O W O O O W Nb O O W O O O O O W O W O O O O O W O O O O O O Nb", "tags": "1101111001111010111110111011011110010100000000110000011001111100100100001221221122211221221112221111111221112112122212211121221222112222211112211111111111111111111111111111111", "positions_angstrom": [[1.094, 2.309, 9.469], [1.672, 7.86, 9.164], [0.545, 3.571, 8.64], [3.216, 3.848, 14.438], [0.073, 4.66, 9.764], [8.505, 1.909, 9.697], [7.161, 2.605, 10.302], [4.433, 6.752, 5.053], [5.133, 9.379, 5.549], [7.493, 4.741, 17.035], [4.855, 5.506, 9.287], [10.014, 6.074, 10.331], [10.228, 7.2, 14.279], [8.955, 9.348, 6.69], [3.506, 8.021, 11.591], [5.259, 4.156, 5.109], [10.125, 5.738, 13.504], [6.005, 5.698, 13.536], [1.12, 5.1, 13.614], [5.9, 1.832, 9.676], [2.537, 3.936, 11.582], [8.358, 6.497, 7.944], [3.714, 0.225, 11.434], [7.029, 2.383, 11.915], [9.852, 0.303, 19.401], [4.256, 7.725, 7.491], [8.67, 6.446, 9.521], [9.809, 5.941, 11.926], [6.817, 6.023, 7.867], [4.502, 1.412, 12.207], [9.05, 4.852, 14.316], [5.071, 7.71, 11.521], [5.83, 0.274, 9.266], [9.848, 2.943, 7.666], [9.446, 10.3, 7.904], [3.521, 9.438, 12.454], [4.066, 5.213, 5.487], [0.795, 1.266, 10.668], [5.896, 3.523, 7.52], [5.955, 1.586, 5.594], [10.474, 4.151, 5.377], [6.244, 3.152, 5.974], [1.408, 8.662, 7.727], [2.59, 8.597, 5.486], [10.284, 9.016, 5.764], [8.441, 7.936, 7.264], [6.09, 1.216, 12.603], [10.172, 0.143, 10.291], [6.064, 0.06, 6.208], [7.864, 3.404, 5.787], [1.165, 8.214, 6.194], [2.559, 4.74, 5.04], [1.379, 4.453, 7.543], [7.356, 10.133, 9.454], [2.221, 0.681, 11.057], [1.242, 4.994, 5.991], [0.971, 6.608, 6.023], [2.413, 6.452, 8.893], [2.816, 2.734, 15.535], [8.845, 0.344, 9.319], [4.575, 10.24, 10.127], [7.039, 4.132, 9.806], [9.262, 3.897, 6.452], [3.867, 6.323, 8.28], [2.673, 8.509, 10.261], [5.434, 0.229, 7.708], [4.122, 8.143, 5.893], [0.369, 7.415, 9.986], [6.134, 4.733, 8.581], [9.126, 5.378, 7.093], [7.634, 10.082, 6.051], [3.843, 5.244, 7.086], [6.234, 8.478, 13.024], [5.65, 7.764, 23.144], [5.649, 10.488, 22.95], [2.159, 0.462, 20.65], [9.15, 7.764, 23.142], [7.402, 5.278, 24.905], [9.033, 5.643, 20.714], [7.562, 4.319, 20.378], [9.152, 10.487, 22.951], [0.399, 2.837, 24.955], [9.15, 3.985, 24.532], [9.164, 2.083, 20.275], [3.697, 9.13, 18.508], [3.899, 5.279, 24.905], [9.148, 2.514, 23.142], [3.496, 5.253, 18.032], [3.899, 8.087, 24.957], [7.4, 2.836, 24.96], [5.913, 0.396, 20.643], [0.62, 1.605, 21.307], [6.54, 4.506, 14.516], [9.151, 9.234, 24.534], [0.4, 8.086, 24.956], [0.401, 0.029, 24.907], [9.702, 5.33, 18.736], [1.571, 3.593, 20.99], [5.524, 1.997, 19.44], [5.387, 5.654, 19.122], [3.148, 7.19, 18.75], [2.792, 2.447, 19.938], [3.915, 6.68, 21.372], [0.399, 5.279, 24.905], [2.151, 3.984, 24.531], [5.64, 7.046, 20.46], [7.474, 10.254, 16.654], [7.526, 1.392, 21.305], [7.4, 0.027, 24.907], [0.523, 2.998, 18.973], [10.406, 10.322, 13.991], [9.152, 5.238, 22.947], [7.426, 6.824, 21.278], [2.151, 10.487, 22.95], [5.651, 5.238, 22.949], [5.651, 2.513, 23.144], [4.945, 0.18, 17.611], [5.651, 3.985, 24.532], [7.4, 6.649, 23.431], [7.007, 2.403, 16.213], [9.781, 3.689, 16.44], [10.1, 3.885, 21.013], [2.151, 2.513, 23.142], [7.122, 6.611, 12.841], [3.9, 2.837, 24.958], [3.9, 1.398, 23.433], [6.625, 3.685, 18.776], [7.401, 8.086, 24.959], [2.149, 5.238, 22.948], [2.15, 9.234, 24.533], [3.18, 8.707, 16.436], [9.029, 7.973, 19.163], [0.399, 6.648, 23.431], [5.651, 9.235, 24.534], [0.399, 1.398, 23.432], [2.15, 7.765, 23.14], [3.9, 0.028, 24.908], [7.21, 10.057, 19.357], [3.973, 0.775, 21.34], [2.145, 7.041, 20.562], [2.22, 8.994, 20.246], [7.399, 1.399, 23.433], [3.9, 6.649, 23.431], [3.844, 1.908, 18.151], [3.984, 1.707, 15.951], [7.929, 3.838, 15.591], [1.478, 1.994, 14.852], [5.504, 8.056, 17.489], [5.452, 9.319, 14.962], [0.012, 1.524, 13.86], [8.772, 9.579, 18.475], [8.008, 7.225, 15.984], [0.219, 1.969, 12.078], [2.892, 4.93, 12.891], [9.799, 9.212, 16.62], [1.496, 5.555, 17.269], [4.778, 5.024, 12.705], [8.212, 2.484, 18.647], [5.043, 8.954, 20.064], [0.299, 4.312, 17.772], [6.228, 1.244, 14.195], [4.642, 7.809, 15.991], [2.587, 0.312, 18.616], [2.249, 5.062, 19.805], [6.495, 10.234, 12.113], [4.047, 6.102, 16.291], [0.344, 6.584, 21.277], [9.08, 8.309, 15.222], [8.026, 9.058, 13.984], [9.022, 2.21, 14.481], [5.221, 6.984, 14.291], [4.757, 3.697, 17.767], [2.744, 6.746, 12.302], [2.345, 3.234, 17.036], [6.032, 0.542, 15.974]]}, "structure_after_r2SCAN": {"cell_angstrom": [10.5, 10.5, 30.0], "elements": "O Si Si O O O Si O O O O Si O Si Si O Si Si O O O Si Si O O O O O O O O O Si O O O Si Si O O O Si O O O O Si O Si O Si O O O O Si O O Si Si O O Si Si O O Si O Si O O O Hf O O Hf O O Hf O O O Hf Hf Hf O O Hf O O Hf O O Hf O O O Hf O O O O O O Hf Hf O O O O O O O O O O O Hf Hf O O O O O O Hf Hf O O Hf O O Hf Hf Hf O O O O Hf O Hf Hf Hf O W O O O W Nb O O W O O O O O W O W O O O O O W O O O O O O Nb", "tags": "1101111001111010111110111011011110010100000000110000011001111100100100001221221122211221221112221111111221112112122212211121221222112222211112211111111111111111111111111111111", "positions_angstrom": [[1.124, 2.311, 9.442], [1.711, 7.892, 9.161], [0.545, 3.571, 8.64], [3.398, 4.008, 14.362], [0.083, 4.672, 9.755], [8.564, 1.918, 9.699], [7.229, 2.656, 10.265], [4.433, 6.752, 5.053], [5.133, 9.379, 5.549], [7.658, 4.989, 16.939], [4.855, 5.499, 9.286], [10.055, 6.11, 10.3], [10.386, 7.35, 14.19], [8.955, 9.348, 6.69], [3.622, 8.148, 11.531], [5.259, 4.156, 5.109], [10.286, 5.873, 13.451], [6.155, 5.858, 13.428], [1.271, 5.225, 13.549], [5.975, 1.874, 9.641], [2.692, 4.063, 11.51], [8.358, 6.497, 7.944], [3.76, 0.342, 11.44], [7.078, 2.537, 11.874], [10.062, 0.573, 19.28], [4.256, 7.725, 7.491], [8.699, 6.475, 9.512], [9.904, 6.012, 11.894], [6.817, 6.023, 7.867], [4.541, 1.544, 12.195], [9.192, 5.012, 14.255], [5.194, 7.892, 11.432], [5.864, 0.316, 9.258], [9.848, 2.943, 7.666], [9.446, 10.3, 7.904], [3.589, 9.539, 12.431], [4.066, 5.213, 5.487], [0.82, 1.29, 10.652], [5.896, 3.523, 7.52], [5.955, 1.586, 5.594], [10.474, 4.151, 5.377], [6.244, 3.152, 5.974], [1.408, 8.662, 7.727], [2.59, 8.597, 5.486], [10.284, 9.016, 5.764], [8.441, 7.936, 7.264], [6.141, 1.38, 12.562], [10.213, 0.146, 10.286], [6.064, 0.06, 6.208], [7.864, 3.404, 5.787], [1.165, 8.214, 6.194], [2.559, 4.74, 5.04], [1.379, 4.453, 7.543], [7.379, 10.152, 9.447], [2.247, 0.748, 11.089], [1.242, 4.994, 5.991], [0.971, 6.608, 6.023], [2.424, 6.465, 8.907], [2.97, 2.895, 15.446], [8.876, 0.349, 9.325], [4.584, 10.353, 10.119], [7.115, 4.17, 9.75], [9.262, 3.897, 6.452], [3.867, 6.323, 8.28], [2.734, 8.573, 10.214], [5.434, 0.229, 7.708], [4.122, 8.143, 5.893], [0.4, 7.458, 9.968], [6.134, 4.733, 8.581], [9.126, 5.378, 7.093], [7.634, 10.082, 6.051], [3.843, 5.244, 7.086], [6.413, 8.626, 12.929], [5.854, 8.087, 22.984], [5.852, 10.81, 22.79], [2.353, 0.741, 20.513], [9.353, 8.087, 22.982], [7.605, 5.601, 24.745], [9.238, 5.966, 20.561], [7.755, 4.643, 20.259], [9.356, 10.81, 22.791], [0.603, 3.16, 24.795], [9.353, 4.308, 24.372], [9.381, 2.364, 20.157], [3.867, 9.388, 18.373], [4.102, 5.601, 24.745], [9.351, 2.836, 22.982], [3.681, 5.511, 17.907], [4.102, 8.409, 24.797], [7.603, 3.159, 24.8], [6.118, 0.65, 20.509], [0.822, 1.908, 21.166], [6.683, 4.698, 14.452], [9.355, 9.557, 24.374], [0.604, 8.409, 24.797], [0.604, 0.352, 24.748], [9.893, 5.591, 18.581], [1.77, 3.883, 20.85], [5.735, 2.256, 19.316], [5.552, 5.911, 19.009], [3.308, 7.455, 18.595], [3.002, 2.723, 19.822], [4.107, 6.99, 21.218], [0.602, 5.602, 24.745], [2.354, 4.307, 24.372], [5.837, 7.324, 20.319], [7.699, 10.457, 16.543], [7.719, 1.683, 21.153], [7.603, 0.35, 24.748], [0.726, 3.256, 18.872], [10.579, 10.443, 14.005], [9.355, 5.561, 22.788], [7.626, 7.143, 21.122], [2.354, 10.81, 22.79], [5.854, 5.561, 22.789], [5.854, 2.836, 22.985], [5.17, 0.42, 17.533], [5.854, 4.308, 24.372], [7.603, 6.972, 23.272], [7.161, 2.599, 16.161], [9.923, 3.866, 16.354], [10.31, 4.203, 20.87], [2.354, 2.835, 22.982], [7.271, 6.752, 12.71], [4.104, 3.16, 24.798], [4.103, 1.721, 23.273], [6.806, 3.952, 18.698], [7.604, 8.409, 24.799], [2.352, 5.561, 22.789], [2.354, 9.557, 24.373], [3.395, 8.968, 16.291], [9.298, 8.219, 19.115], [0.602, 6.971, 23.271], [5.854, 9.557, 24.374], [0.602, 1.721, 23.272], [2.353, 8.087, 22.981], [4.103, 0.351, 24.748], [7.435, 10.258, 19.259], [4.178, 1.034, 21.171], [2.338, 7.326, 20.413], [2.424, 9.276, 20.092], [7.602, 1.721, 23.274], [4.103, 6.972, 23.271], [4.043, 2.17, 18.049], [4.142, 1.876, 15.856], [8.078, 4.038, 15.528], [1.63, 2.179, 14.743], [5.702, 8.266, 17.373], [5.681, 9.499, 14.847], [0.144, 1.646, 13.822], [9.003, 9.804, 18.388], [8.116, 7.442, 15.818], [0.245, 2.046, 12.027], [3.046, 5.062, 12.821], [9.974, 9.352, 16.525], [1.676, 5.756, 17.111], [4.932, 5.17, 12.607], [8.416, 2.781, 18.547], [5.226, 9.22, 19.914], [0.473, 4.537, 17.648], [6.347, 1.46, 14.134], [4.84, 8.028, 15.874], [2.784, 0.585, 18.478], [2.452, 5.342, 19.667], [6.555, 10.412, 12.049], [4.212, 6.337, 16.163], [0.541, 6.892, 21.128], [9.244, 8.501, 15.099], [8.224, 9.246, 13.82], [9.163, 2.341, 14.438], [5.394, 7.164, 14.176], [4.936, 3.957, 17.65], [2.89, 6.872, 12.259], [2.507, 3.422, 16.929], [6.235, 0.739, 15.903]]}, "run_times": ["melt and quench of 2 cells with the learned potential PET-MAD, 64 runs (175 atoms): 2,221 to 6,387 s each on 4 vCPUs (AMD EPYC, Intel Xeon).", "r²SCAN relaxation, 128 runs (175 atoms): 112 to 1,471 s each on 16 vCPUs (AMD EPYC, Intel Xeon).", "HSE06 single point, 4 runs (175 atoms): 628 to 1,194 s each on 16 vCPUs (AMD EPYC, Intel Xeon)."]}